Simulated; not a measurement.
{"formula": "AgInS2", "space_group": "I-42d", "property": "the band gap in LAK, TASK, mTASK or HLE17, semilocal stand-ins for a hybrid", "method": {"name": "a meta-GGA made for gaps, starting from the crystal as relaxed in r²SCAN", "program": "VASP 6.6.1", "settings": {"functional": "LAK"}, "run_in": "LAK", "in_general": "Each meta-GGA is self-consistent on the ground state's structure and magnetic order, without spin–orbit coupling. In our tests against measured gaps, mean errors for s–p semiconductors and wide-gap insulators were: TASK +0.1 and −0.5 eV, mTASK +0.4 and +0.5, LAK −0.2 and −2.4, HLE17 −0.3 and −1.7, and r²SCAN −0.6 and −2.5. All were low for oxides with empty d shells, and TASK averaged −0.7 in oxides and fluorides. VASP gives the levels, and our own scripts find the band edges. Any check in GPAW calls Libxc through a wrapper of our own for LAK and HLE17, and makes some of its PAW files afresh."}, "values": {"band_gap_in_LAK_in_eV": 1.18, "excess_of_the_least_direct_gap_over_the_band_gap_in_LAK_in_eV": 0}, "structure": {"cell": {"a": 5.897, "c": 11.328}, "sites": [["Ag", "4a", 0, 0, 0], ["In", "4b", 0, 0, 0.5], ["S", "8d", 0.2618, 0.25, 0.125]], "relaxed_in": "r²SCAN", "starting_structure": "a measured one from the Crystallography Open Database"}, "notes_on_the_results": {"notes": ["Band gap in LAK, by VASP, on the structure that r²SCAN gave: 1.18 eV, direct, at Γ.", "Band gap in r²SCAN itself, by our DFT code in the ground state: 0.82 eV, direct, at Γ."]}, "run_times": {"this_calculation": ["VASP, LAK ground state and band-edge search (8 atoms, 5×5×5 k-mesh): 3.9 min on 16 vCPUs (AMD EPYC)."]}}